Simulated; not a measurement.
{"title": "On FeCl₂(10-14), one Fe atom takes 2 I in exchange for the surface's halide", "sort": "ligand exchange", "process": "A model of a step in thermal atomic layer etching. Materials and reagents are varied systematically, so this pair needn't be a known or workable etch.", "surface": "FeCl₂(10-14). The reacting atom is one of the top Fe atoms, chosen for its low coordination. It starts with 5 Cl as neighbours, of which no Cl is terminal.", "notation": "Each energy is that of its equation's right side less the left, so it's negative where energy is released. What isn't in square brackets is a gas.", "series": [{"series": "On chlorides, heavier halides and chlorinated surfaces, a metal atom takes 2 I in exchange for the surface's halide", "what_changes": "the surface", "here": "FeCl₂(10-14)"}, {"series": "On the (10-14) face of a dichloride of the CdCl₂ type, a metal atom takes 2 I in exchange for the surface's halide", "what_changes": "the compound", "here": "FeCl₂"}, {"series": "On FeCl₂(10-14), one Fe atom takes 2 of an anionic ligand in exchange for the surface's halide", "what_changes": "the ligand", "here": "I"}, {"series": "On FeCl₂(10-14), one Fe atom takes one I after another", "what_changes": "their number", "here": 2}, {"series": "On chlorides, heavier halides and chlorinated surfaces, a metal atom takes as many I as its valence", "what_changes": "the surface", "here": "FeCl₂(10-14)"}], "method": {"slab": "The slab was cut from the crystal, at r²SCAN+rVV10's lattice, as a stoichiometric and nonpolar one whose ending the learned potential PET-MAD chose. Both its sides were relaxed in r²SCAN+rVV10 before its lowest atoms were held. Its ions start in high spin, all parallel. The searches for lower electronic states keep that order, and no Hubbard U is used. For this record DFT relaxed all but the 18 held atoms of the slab's 72 (Fe₂₄Cl₄₈), in a periodic cell of 12.71 by 12.71 Å at 68° (1.50 nm²) that is 27.5 Å high.", "dft": "Plane-wave PAW DFT in our DFT code, with a cutoff of 570 eV (around which the plane waves fade out), the Γ point alone, Gaussian smearing of 0.02 eV and a dipole correction. Each gas is one molecule in a box, at the same cutoff. Structures were converged on r²SCAN+rVV10's own forces, to 0.03 eV/Å unless a doubt says otherwise, by our optimiser, in which a learned potential only chooses the next point. Each energy is then a single point with a search for lower electronic states, magnetic ones included. The values in HSE06-D3(BJ), rev-vdW-DF2 and RPBE are such single points on r²SCAN+rVV10's structures, and not those methods' own minima or saddles. RPBE has no dispersion term, so can put a state that dispersion binds, as it does a large adsorbed molecule, far too high.", "search": "Each changed surface was searched with the potential PET-MAD-S 1.6, learned from r²SCAN without spin, with D3(BJ) added, in 144 to 480 relaxations from random starts, short hot dynamics, ligands placed anew and hops of anions. That potential was shown Mg in place of Fe, and Zn for the reacting atom. The lowest forms were then annealed and ranked again by a second learned potential, for further starts. Only forms in which every ligand is whole and bonded to the reacting atom, and no other metal atom has moved by over 1.6 Å, were counted. Those counts include a deeper search, from new starts and with more moves of anions, for the surface with 2 I on its Fe atom and 2 Cl fewer and the surface without its Fe atom and 2 Cl. The vacancy was also searched without the limit on moves, which gained 0.1 eV at most. Molecules' shapes and spins were searched with the learned potential OrbMol-v2. DFT relaxed the lowest one or few of each, and its own lowest is given. A lower form may exist.", "crystal": "The bulk crystal is FeCl₂ in the space group C2/m, relaxed in r²SCAN+rVV10, with a 7×7×7 mesh of k-points. It starts as a ferromagnet, and its largest moment in μB ends at 3.7 in HSE06-D3(BJ), 3.6 in RPBE, 3.5 in rev-vdW-DF2 and 3.6 in r²SCAN+rVV10."}, "known_errors": ["This sort missed our check against the temperatures at which chlorosilanes and TiCl₄ begin to etch fluoride powders, which tests only an order. Over 17 cases, the energy of an atom's whole removal from one flat face in r²SCAN+rVV10 put 28 of 38 like pairs (74%) in the measured order, where the mark was 75% and chance gives 50%. Those cases rest on seven slabs, and no other ligand or sort of surface was tested.", "A search with twice the effort and another seed led DFT to a form of one of the changed surfaces over 0.1 eV lower in 11 of 46 repeated cases (by up to 1.33 eV). Those repeats were made without any deeper search. On halides, slabs with 1.5 to 2.1 times the atoms changed 12 cases' energies by 0.076 eV on average (2.1% of their mean size), and by at most 0.22. VASP, on the same structures and where it found the same total moments, changed 26 cases' energies by 0.035 eV on average (1.3% of their mean size), and by at most 0.18. A finer k-mesh changed 24 cases' energies by 0.007 eV on average (0.2% of their mean size), and by at most 0.08.", "With two or more ligands on the atom, one search alone can miss a far lower form. ", "Molecules and crystals passed our check of the changes between like cases, against measured or tabulated enthalpies, which include the vibrations that these energies lack. r²SCAN+rVV10's mean errors, with their shares of the enthalpies' mean size, were 0.17 eV (5%) for 19 sublimations of halides, 0.10 eV (9%) for 13 gaseous dimers and adducts, 0.31 eV (33%) for 9 gas reactions that each exchange two to four F for Cl (half of it from InF₃ alone) and 0.33 eV (35%) for 4 reactions that form gaseous acetylacetonates. In the first two groups its values mostly lie above the enthalpies. On r²SCAN+rVV10's structures the four shares were 4, 8, 50 and 52% in HSE06-D3(BJ); 11, 10, 39 and 46% in rev-vdW-DF2; 43, 42, 41 and 53% in RPBE; 4, 5, 35 and 24% in ωB97M-V.", "Energies are electronic ones, extrapolated to no smearing, with no zero-point, thermal or entropy terms and no spin–orbit coupling. They hold for this slab and coverage, and the slab's size wasn't varied for this case.", "These are differences between minima. No barrier was calculated, nor any decomposition of the ligands, and each gas is the one written molecule, though some would condense or form larger ones."], "doubts": ["Some of these results are doubtful; see the notes after them."], "values": [{"quantity": "energy to take up the last ligand from its acid", "definition": "[the surface with 1 I on its Fe atom and 1 Cl fewer] + HI → [the surface with 2 I on its Fe atom and 2 Cl fewer] + HCl", "eV": {"r²SCAN+rVV10": -0.05, "HSE06-D3(BJ)": -0.18, "rev-vdW-DF2": -0.2, "RPBE": -0.07}, "agreement": "The 3 methods with dispersion agree on the sign, and span 0.15 eV. RPBE, without dispersion, has the same sign as r²SCAN+rVV10."}, {"quantity": "energy for the atom to leave with its ligands", "definition": "[the surface with 2 I on its Fe atom and 2 Cl fewer] → [the surface without its Fe atom and 2 Cl] + FeI₂", "eV": {"r²SCAN+rVV10": 2.33, "HSE06-D3(BJ)": 3.61, "rev-vdW-DF2": 1.67, "RPBE": 0.03}, "agreement": "The 3 methods with dispersion agree on the sign, and span 1.94 eV, or 83% of r²SCAN+rVV10's value."}, {"quantity": "energy for the atom to leave as its plain halide", "definition": "[the starting surface] → [the surface without its Fe atom and 2 Cl] + FeCl₂", "eV": {"r²SCAN+rVV10": 2.41, "HSE06-D3(BJ)": 3.52, "rev-vdW-DF2": 1.51, "RPBE": 0.19}, "agreement": "The 3 methods with dispersion agree on the sign, and span 2.01 eV, or 83% of r²SCAN+rVV10's value. RPBE, without dispersion, has the same sign as r²SCAN+rVV10."}, {"quantity": "energy of the whole removal from this site", "definition": "[the starting surface] + 2 HI → [the surface without its Fe atom and 2 Cl] + FeI₂ + 2 HCl", "eV": {"r²SCAN+rVV10": 2.21, "HSE06-D3(BJ)": 3.26, "rev-vdW-DF2": 1.33, "RPBE": -0.03}, "agreement": "The 3 methods with dispersion agree on the sign, and span 1.93 eV, or 87% of r²SCAN+rVV10's value."}, {"quantity": "energy of the whole removal from the bulk crystal", "definition": "[one Fe atom's share of the bulk crystal] + 2 HI → FeI₂ + 2 HCl", "eV": {"r²SCAN+rVV10": 1.96, "HSE06-D3(BJ)": 1.97, "rev-vdW-DF2": 1.69, "RPBE": 0.46}, "agreement": "The 3 methods with dispersion agree on the sign, and span 0.28 eV, or 14% of r²SCAN+rVV10's value. RPBE, without dispersion, has the same sign as r²SCAN+rVV10."}], "notes": ["In RPBE and rev-vdW-DF2 a slab has next to no gap where r²SCAN+rVV10 gives it one, so those values are less sure.", "HSE06-D3(BJ)'s values are less sure, since the program warned of the starting surface, the surface with 1 I on its Fe atom and 1 Cl fewer, the surface with 2 I on its Fe atom and 2 Cl fewer and the surface without its Fe atom and 2 Cl (dispersion reference change).", "D3's coefficients for Fe switch near these structures, by a step of about 0.16 eV for each such atom, so HSE06-D3(BJ)'s values, and any that build on them, are less sure."], "states": {"about": "All of these are r²SCAN+rVV10's, unless a key names another method. An atom's number is its place in the cell, and a bonded neighbour is any atom within about 1.3 times the sum of the covalent radii. Atoms' moments are Hirshfeld's. A slab's gap and edges are those of the whole thin slab at its k-points, surface states and underside included, so they aren't the material's own. Where a molecule has no bound empty level, its LUMO is a state of its box. The dipole is the whole cell's, and is positive where its positive end is on top. Numbers differ from state to state. Positions are those of the reacting atom, its ligands and their bonded neighbours, or of the atoms around a vacancy, with the vacuum along +z.", "each": [{"state": "the starting surface", "formula": "Fe₂₄Cl₄₈", "bonded_neighbours_Å": {"Fe22": "Cl62 2.31, Cl58 2.39, Cl61 2.39, Cl59 2.41, Cl60 2.60"}, "bonds_that_tie_it_to_the_surface_Å": {"Fe22": [2.31, 2.39, 2.39, 2.41, 2.6]}, "bader_charges_e": {"Fe22": 1.3}, "moments_muB": {"cell": 96.0, "Fe22": 3.62, "sizes on the other Fe": "3.60 to 3.62"}, "gap_eV": {"r²SCAN+rVV10": 0.73, "HSE06-D3(BJ)": 3.29}, "band_edges_from_the_vacuum_eV": {"r²SCAN+rVV10": {"highest_filled": -5.53, "lowest_empty": -4.8}, "HSE06-D3(BJ)": {"highest_filled": -7.01, "lowest_empty": -3.72}}, "dipole_e_Å": 0.0, "positions_Å": "Fe22 0.01 0.09 13.73; Cl58 -0.02 -0.10 11.35; Cl59 2.34 -0.48 13.88; Cl60 -0.56 -2.44 13.88; Cl61 0.69 2.32 14.27; Cl62 -2.22 0.36 14.27"}, {"state": "the surface with 1 I on its Fe atom and 1 Cl fewer", "formula": "Fe₂₄ICl₄₇", "other_starts_relaxed_by_dft_lie_higher_by_eV": [0.0, 0.01, 0.42], "bonded_neighbours_Å": {"Fe22": "Cl61 2.32, Cl59 2.41, Cl58 2.41, Cl60 2.56, I72 2.72"}, "bonds_that_tie_it_to_the_surface_Å": {"Fe22": [2.32, 2.41, 2.41, 2.56]}, "ligands'_bonds_to_metal_atoms_Å": ["I: I72–Fe21 2.64, I72–Fe22 2.72"], "rise_from_its_starting_place_Å": 0.07, "bader_charges_e": {"Fe22": 1.24, "I72": -0.46}, "moments_muB": {"cell": 96.0, "Fe22": 3.61, "I72": 0.23, "sizes on the other Fe": "3.59 to 3.62"}, "gap_eV": {"r²SCAN+rVV10": 0.71, "HSE06-D3(BJ)": 3.15}, "dipole_e_Å": -0.01}, {"state": "the surface with 2 I on its Fe atom and 2 Cl fewer", "formula": "Fe₂₄I₂Cl₄₆", "other_starts_relaxed_by_dft_lie_higher_by_eV": [0.01, 0.1], "bonded_neighbours_Å": {"Fe22": "Cl58 2.34, Cl60 2.40, Cl59 2.71, I71 2.63, I72 2.70"}, "bonds_that_tie_it_to_the_surface_Å": {"Fe22": [2.34, 2.4, 2.71]}, "ligands'_bonds_to_metal_atoms_Å": ["I: I71–Fe14 2.71, I71–Fe22 2.63", "I: I72–Fe21 2.81, I72–Fe22 2.70, I72–Fe23 2.83"], "rise_from_its_starting_place_Å": 0.02, "bader_charges_e": {"Fe22": 1.15, "I71": -0.46, "I72": -0.46, "sum over the ligands": -0.93}, "moments_muB": {"cell": 96.0, "Fe22": 3.59, "I71": 0.22, "I72": 0.22, "sizes on the other Fe": "3.58 to 3.62"}, "gap_eV": {"r²SCAN+rVV10": 0.65, "HSE06-D3(BJ)": 3.06}, "band_edges_from_the_vacuum_eV": {"r²SCAN+rVV10": {"highest_filled": -5.44, "lowest_empty": -4.79}, "HSE06-D3(BJ)": {"highest_filled": -6.8, "lowest_empty": -3.73}}, "dipole_e_Å": 0.0, "positions_Å": "Fe14 -2.96 -1.92 13.81; Fe21 2.93 2.08 13.76; Fe22 -0.01 0.16 13.75; Fe23 2.47 -0.54 11.52; Cl58 0.00 -0.08 11.42; Cl59 -0.63 -2.47 13.83; Cl60 0.66 2.45 13.98; I71 -2.35 0.49 14.89; I72 2.50 -0.63 14.35"}, {"state": "HI", "formula": "HI", "bonded_neighbours_Å": {"H1": "I2 1.61"}, "bader_charges_e": {"H1": -0.06, "I2": 0.06}}, {"state": "HCl", "formula": "HCl", "bonded_neighbours_Å": {"H1": "Cl2 1.28"}, "bader_charges_e": {"H1": 0.29, "Cl2": -0.29}}, {"state": "the surface without its Fe atom and 2 Cl", "formula": "Fe₂₃Cl₄₆", "other_starts_relaxed_by_dft_lie_higher_by_eV": [0.99], "bonded_neighbours_Å": {"Cl57": "Fe23 2.36, Fe22 2.37", "Cl58": "Fe21 2.25, Fe22 2.45", "Cl59": "Fe14 2.23, Fe23 2.47", "Fe22": "Cl57 2.37, Cl58 2.45, Cl51 2.47, Cl47 2.47, Cl56 2.51, Cl45 2.57", "Fe23": "Cl57 2.36, Cl54 2.46, Cl51 2.47, Cl59 2.47, Cl43 2.53, Cl49 2.56", "Fe21": "Cl58 2.25, Cl63 2.27, Cl56 2.31, Cl55 2.32", "Fe14": "Cl59 2.23, Cl60 2.28, Cl43 2.31, Cl44 2.35"}, "moments_muB": {"cell": 92.0, "sizes on the other Fe": "3.52 to 3.66"}, "gap_eV": {"r²SCAN+rVV10": 0.65, "HSE06-D3(BJ)": 3.09}, "dipole_e_Å": 0.1, "positions_Å": "Fe14 1.84 9.20 13.54; Fe21 8.32 13.50 13.52; Fe22 7.15 11.31 11.53; Fe23 4.30 9.38 11.49; Cl57 4.81 11.68 11.45; Cl58 7.26 11.57 13.97; Cl59 4.03 9.35 13.95"}, {"state": "FeI₂", "formula": "FeI₂", "other_starts_relaxed_by_dft_lie_higher_by_eV": [0.0], "bonded_neighbours_Å": {"Fe1": "I2 2.45, I3 2.45"}, "bader_charges_e": {"Fe1": 0.96, "I2": -0.48, "I3": -0.48}, "moments_muB": {"molecule": 4.0, "Fe1": 3.65, "I2": 0.18, "I3": 0.18}, "homo_lumo_gap_eV": {"r²SCAN+rVV10": 1.19, "HSE06-D3(BJ)": 3.31}, "positions_Å": "Fe1 8.14 8.11 7.98; I2 9.34 6.32 6.81; I3 6.96 9.91 9.16"}, {"state": "FeCl₂", "formula": "FeCl₂", "bonded_neighbours_Å": {"Fe1": "Cl2 2.11, Cl3 2.11"}, "bader_charges_e": {"Fe1": 1.21, "Cl3": -0.6}, "moments_muB": {"molecule": 4.0, "Fe1": 3.66, "Cl2": 0.17, "Cl3": 0.17}}]}, "notes_on_the_results": {"doubts": ["In the surface without its Fe atom and 2 Cl two Fe atoms are only 2.65 Å apart, against 3.41 at the start, so they may have bonded.", "Against the bulk crystal the vacancy costs 0.25 eV in r²SCAN+rVV10 but 1.29 in HSE06-D3(BJ), so its form may be peculiar to the former."]}, "run_times": ["r²SCAN+rVV10 relaxation in our DFT code, with the learned potential PET-MAD choosing the steps, 12 runs (69 to 72 atoms): 390 to 3,398 s each on 16 vCPUs (AMD EPYC, Intel Xeon).", "r²SCAN+rVV10 single point in our DFT code, with a search for lower electronic states, 12 runs (69 to 72 atoms): 267 to 1,454 s each on 16 vCPUs (AMD EPYC, Intel Xeon, Intel Xeon 6975P-C).", "search for low forms with the learned potential PET-MAD and D3(BJ), 7 runs (69 to 72 atoms): 368 to 1,119 s each on 16 vCPUs (AMD EPYC, Intel Xeon).", "search for low forms with the learned potential PET-MAD and D3(BJ) (72 atoms): 801 s on 32 vCPUs (Intel Xeon).", "rev-vdW-DF2 single point in our DFT code, with a search for lower electronic states, 5 runs (69 to 72 atoms): 114 to 186 s each on 16 vCPUs (AMD EPYC).", "RPBE single point in our DFT code, with a search for lower electronic states, 5 runs (69 to 72 atoms): 156 to 318 s each on 16 vCPUs (AMD EPYC).", "HSE06-D3(BJ) single point in our DFT code, with a search for lower electronic states, 3 runs (69 to 72 atoms): 55 to 69 s each on one H200.", "anneals by molecular dynamics, and relaxations with a learned potential, and not DFT, 4 runs (69 to 72 atoms): 28 to 119 s each on one shared H100.", "HSE06-D3(BJ) single point in our DFT code, with a search for lower electronic states, 2 runs (72 atoms): 69 to 87 s each on one H100.", "search for a molecule's low forms with the learned potential OrbMol-v2, 4 runs (2 to 3 atoms): 9 to 28 s each on 8 vCPUs (AMD EPYC).", "r²SCAN+rVV10 relaxation of a molecule in our DFT code, with the learned potential OrbMol-v2 choosing the steps, 5 runs (2 to 3 atoms): 12 to 393 s each on 16 vCPUs (AMD EPYC, Intel Xeon).", "r²SCAN+rVV10 single point of a molecule in our DFT code, with a search for lower electronic states, 3 runs (2 to 3 atoms): 37 to 71 s each on 8 vCPUs (AMD EPYC).", "rev-vdW-DF2 single point of a molecule in our DFT code, with a search for lower electronic states, 3 runs (2 to 3 atoms): 21 to 40 s each on 8 vCPUs (AMD EPYC).", "RPBE single point of a molecule in our DFT code, with a search for lower electronic states, 3 runs (2 to 3 atoms): 9 to 18 s each on 8 vCPUs (AMD EPYC).", "HSE06-D3(BJ) single point of a molecule in our DFT code, with a search for lower electronic states, 2 runs (2 atoms): 17 to 23 s each on 8 vCPUs (AMD EPYC).", "ωB97M-V single point of a molecule in our DFT code, with a search for lower electronic states, 2 runs (2 atoms): 60 to 90 s each on 8 vCPUs (AMD EPYC).", "r²SCAN+rVV10 single point of a molecule in our DFT code, with a search for lower electronic states, 2 runs (3 atoms): 74 to 147 s each on 16 vCPUs (AMD EPYC).", "rev-vdW-DF2 single point of a molecule in our DFT code, with a search for lower electronic states (3 atoms): 77 s on 16 vCPUs (AMD EPYC).", "RPBE single point of a molecule in our DFT code, with a search for lower electronic states (3 atoms): 28 s on 16 vCPUs (Intel Xeon).", "HSE06-D3(BJ) single point of a molecule in our DFT code, with a search for lower electronic states (3 atoms): 36 s on one H100.", "ωB97M-V single point of a molecule in our DFT code, with a search for lower electronic states, 2 runs (3 atoms): 20 to 23 s each on one H100.", "HSE06-D3(BJ) single point of a molecule in our DFT code, with a search for lower electronic states (3 atoms): 13 s on one H200.", "r²SCAN+rVV10 single point of the bulk crystal in our DFT code, with a search for lower electronic states (3 atoms): 26 s on 16 vCPUs (AMD EPYC).", "rev-vdW-DF2 single point of the bulk crystal in our DFT code, with a search for lower electronic states (3 atoms): 12 s on 16 vCPUs (AMD EPYC).", "RPBE single point of the bulk crystal in our DFT code, with a search for lower electronic states (3 atoms): 18 s on 16 vCPUs (AMD EPYC).", "HSE06-D3(BJ) single point of the bulk crystal in our DFT code, with a search for lower electronic states (3 atoms): 410 s on 16 vCPUs (AMD EPYC)."]}